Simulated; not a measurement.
{"formula": "C14H15O22S4Sc3", "space_group": "P-1", "property": "band gap", "method": {"name": "HSE06, without phonons or spin–orbit coupling, but for the values that name the coupling", "program": "dft", "known_error": "In our tests on crystals other than halides to which it gave 4 to 6 eV, HSE06 missed 14 measured band gaps by 0.4 eV on average, nearly always too narrow, and 28 edges of absorption by as much, either way."}, "notes": ["Coordinates of k are in the reciprocal axes of the conventional cell."], "structure": {"cell": {"a": 7.384, "b": 9.182, "c": 9.662, "alpha": 100.47, "beta": 97.7, "gamma": 105.63}, "sites": [["Sc", "1a", 0, 0, 0], ["Sc", "2i", 0.0518, 0.3914, 0.2363], ["H", "1c", 0, 0.5, 0], ["H", "2i", 0.1231, 0.4231, 0.8749], ["H", "2i", 0.1764, 0.7837, 0.9921], ["H", "2i", 0.1875, 0.8241, 0.3453], ["H", "2i", 0.2576, 0.2719, 0.6105], ["H", "2i", 0.4269, 0.4953, 0.1573], ["H", "2i", 0.3994, 0.9179, 0.7999], ["H", "2i", 0.4252, 0.4119, 0.2871], ["C", "2i", 0.1466, 0.1065, 0.3367], ["C", "2i", 0.2218, 0.055, 0.4645], ["C", "2i", 0.2332, 0.9042, 0.4496], ["C", "2i", 0.2721, 0.1563, 0.5996], ["C", "2i", 0.2963, 0.8573, 0.5712], ["C", "2i", 0.3383, 0.1066, 0.7183], ["C", "2i", 0.3528, 0.9573, 0.7058], ["O", "2i", 0.011, 0.4594, 0.877], ["O", "2i", 0.0657, 0.7953, 0.9328], ["O", "2i", 0.1114, 0.2347, 0.3583], ["O", "2i", 0.1211, 0.0177, 0.2147], ["O", "2i", 0.1606, 0.5749, 0.428], ["O", "2i", 0.2098, 0.6244, 0.6887], ["O", "2i", 0.2718, 0.133, 0.9742], ["O", "2i", 0.3433, 0.4367, 0.2113], ["O", "2i", 0.3485, 0.3685, 0.8807], ["O", "2i", 0.4037, 0.7483, 0.0519], ["O", "2i", 0.4818, 0.6512, 0.5735], ["S", "2i", 0.2891, 0.6626, 0.5631], ["S", "2i", 0.3956, 0.2263, 0.8935]], "relaxed_in": "r²SCAN+rVV10", "starting_structure": "a measured one from the Crystallography Open Database"}, "values": {"band_gap_eV": 4.58, "gap_type": "indirect, but nearly direct", "valence_top_at": "zone-boundary point k = (0.5, −0.5, 0)", "conduction_bottom_at": "zone-boundary point k = (−0.5, 0.5, 0.5)", "least_direct_gap_eV": 4.6, "least_direct_gap_at": "zone-boundary point k = (−0.5, 0.5, 0.5)", "band_gap_with_spin_orbit_eV": 4.58}, "ground_state": {"method": "r²SCAN+rVV10", "program": "dft", "energy_above_hull_meV_per_atom": 128, "band_gap_eV": 3.75, "magnetic_order": "none"}, "notes_on_the_results": {"notes": ["Spin–orbit coupling doesn't change the gap in r²SCAN on this structure, and so is taken not to change HSE06's."]}, "run_times": {"this_property": ["HSE06 single point with band energies (58 atoms, 12 k-points, bands at 6 k-points): 24 s on 32 vCPUs (AMD EPYC).", "r²SCAN single point, 2 runs (58 atoms): 9 s (18 k-points) and 26 s (72 k-points) on 16 vCPUs (AMD EPYC).", "r²SCAN single point with band energies, 2 runs (58 atoms, 18 k-points): 21 s (bands at 78 k-points) and 24 s (bands at 45 k-points) on 16 vCPUs (AMD EPYC).", "r²SCAN+SOC single point with band energies (58 atoms, 18 k-points, with a search for the band edges over many further k-points): 30 s on 16 vCPUs (AMD EPYC).", "Together these used 42 vCPU-minutes.", "Of these, the runs added for a study of the band edges with spin–orbit coupling (methods run: r²SCAN, r²SCAN+SOC) used 29 vCPU-minutes.", "A calculation may also rest on runs that weren't added for it."]}}